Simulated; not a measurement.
{"formula": "Sc8Co2Bi", "space_group": "C2/m", "property": "altermagnetism and spin splitting", "method": {"name": "r²SCAN", "program": "dft", "known_error": "Its classing of a given order agreed with a second analysis for all 137 antiferromagnets in our tests, so it is as sure as the calculated order and structure."}, "notes": ["In the calculated order, spins are opposed in all of the Co–Co pairs at 4.36 Å and in none at 4.69 Å. The real crystal's pattern can be another.", "The values leave out spin–orbit coupling.", "The remaining notes are on the crystal's structure and ground state.", "r²SCAN puts the magnetic metals Cr, Fe and Co too low in energy beside many of their compounds, so one that has been made can seem unstable, most of all where that element is among its competing phases.", "r²SCAN can give a metal moments that are too large, or that the real one lacks, and can choose the wrong order."], "structure": {"cell": {"a": 8.201, "b": 12.343, "c": 4.886, "beta": 103.13}, "sites": [["Sc", "4g", 0, 0.2535, 0], ["Sc", "4i", 0.394, 0, 0.2041], ["Sc", "8j", 0.2022, 0.1338, 0.5807], ["Co", "4h", 0, 0.31, 0.5], ["Bi", "2a", 0, 0, 0]], "relaxed_in": "r²SCAN", "starting_structure": "a calculated one from the Alexandria database"}, "values": {"is_altermagnet": false, "largest_spin_moment_within_a_sphere_μB": 0.93}, "ground_state": {"method": "r²SCAN", "program": "dft", "energy_above_hull_meV_per_atom": 98, "magnetic_order": "antiferromagnetic"}, "notes_on_the_results": {"notes": ["It isn't an altermagnet, since a translation takes one spin's atoms to the other's, which makes the two spins' bands the same at every k-point. None of the orders that were searched is one."]}}